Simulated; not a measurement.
{"formula": "CrPSe3S", "space_group": "C2/m", "property": "electric field gradients and quadrupole couplings", "method": {"name": "r²SCAN+rVV10", "program": "dft", "known_error": "In our tests on 74 crystals, none a known magnet or with a U, 83 quadrupole couplings lay typically 10% from the measured ones, but small ones can be far off, and in four salts with nearly degenerate d orbitals Fe's Mössbauer splittings were mostly 1.6 to 3 times too large."}, "notes": ["The gradients are for atoms at rest. Vzz is the tensor's principal value of largest size. A coupling is the size of eQVzz/h, for the isotope's tabulated quadrupole moment Q (Stone, IAEA, INDC(NDS)-0833, 2021). A site's number counts its element's sites in the structure's order.", "The gradients are those of the magnetic state, whose order, uneven filling of the orbitals or slight distortion can give a site a gradient or an asymmetry that the structure's symmetry forbids. Where it makes a site's atoms differ, the largest is given. An NQR line leaves out the hyperfine field of that order, which would split it.", "The remaining notes are on the crystal's structure and ground state.", "Without a U, the gap in r²SCAN+rVV10 of a compound with moments on an open d shell can be several times too narrow.", "r²SCAN+rVV10 can choose the wrong magnetic order, or give one to a crystal that really has none."], "structure": {"cell": {"a": 11.249, "b": 7.478, "c": 6.41, "beta": 92.38}, "sites": [["Cr", "4g", 0, 0.2486, 0], ["P", "4i", 0.2905, 0, 0.1606], ["Se", "4i", 0.3721, 0, 0.8448], ["Se", "8j", 0.1341, 0.2581, 0.696], ["S", "4i", 0.1052, 0, 0.1846]], "relaxed_in": "r²SCAN+rVV10", "starting_structure": "a calculated one from the Open Quantum Materials Database"}, "values": {"sites": {"Cr": {"Vzz_1e21_V_per_m2": -2.37, "asymmetry": 0.22, "isotope": "53Cr", "quadrupole_coupling_size_MHz": 8.58, "highest_NQR_line_MHz": 4.32}, "P": {"Vzz_1e21_V_per_m2": 2.19, "asymmetry": 0.68}, "Se1": {"Vzz_1e21_V_per_m2": 35.9, "asymmetry": 0.1}, "Se2": {"Vzz_1e21_V_per_m2": 43.1, "asymmetry": 0.45}, "S": {"Vzz_1e21_V_per_m2": 16.9, "asymmetry": 0.24, "Vzz_axis": "towards a neighbouring P", "isotope": "33S", "quadrupole_coupling_size_MHz": 28.3, "highest_NQR_line_MHz": 14.3}}}, "ground_state": {"method": "r²SCAN+rVV10", "program": "dft", "energy_above_hull_meV_per_atom": 12, "magnetic_order": "antiferromagnetic"}, "notes_on_the_results": {"notes": ["By Löwdin's projections, S's p orbital along the axis of Vzz holds 1.20 electrons, and the two across it 1.68 each on average. These counts move charge from anions to cations, so they compare only between sites with like neighbours, and to about 0.03 electron. In our tests such counts followed large changes of a gradient, but not always those of about 10%."]}, "run_times": {"this_property": ["r²SCAN+rVV10 single point with electric field gradients (24 atoms, 80 k-points, spin-polarised): 37 s on 16 vCPUs (AMD EPYC).", "r²SCAN+rVV10 single point (24 atoms, 80 k-points, spin-polarised): 47 s on 16 vCPUs (AMD EPYC).", "Together these used 22 vCPU-minutes."]}}